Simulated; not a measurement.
{"formula": "BaAuZn2", "space_group": "Cmcm", "property": "optical response and colour of a metal", "method": {"name": "r²SCAN", "program": "dft", "known_error": "In our tests on 21 metals, its reflectance near 633 nm missed the measured one by 4 percentage points in the median, but by 19 to 28 in copper, TiN and AuAl₂, and in an earlier test by 38 in VN."}, "notes": ["The spectrum is that of independent particles, without local fields or spin–orbit coupling. The free electrons' damping isn't calculated, but taken as 0.1 eV. The transitions between bands are smeared by 0.1 eV, and their lifetimes, which would smooth peaks and dips, are left out.", "A reflectance is a flat surface's at normal incidence, and the colour is that of its mirror reflection in daylight. They and ε are means over polarisations. The film is free-standing and has that mean ε, and the sunlight is AM1.5G. The sphere is far smaller than the wavelength, and a value for a range is a mean over photon energy.", "r²SCAN puts the filled d bands of Au too high, so any transitions from them begin too low, in a true metal by some tenths of an eV.", "The lowest plasmon is taken as the first energy at which ε₁ rises through zero with an ε₂ under 2, or under 5 if that zero is sharp. The strongest peak of energy loss can lie far higher."], "structure": {"cell": {"a": 4.3, "b": 11.826, "c": 7.769}, "sites": [["Ba", "4c", 0, 0.0463, 0.25], ["Au", "4c", 0, 0.7735, 0.25], ["Zn", "8f", 0, 0.3191, 0.0614]], "relaxed_in": "r²SCAN", "starting_structure": "a calculated one from the Alexandria database"}, "values": {"unscreened_plasma_energy_of_free_electrons_eV": 3.92, "least_unscreened_plasma_energy_over_polarisations_eV": 2.69, "polarisation_of_plasmon_and_onset": "along a", "lowest_plasmon_eV": 7.71, "interband_onset_eV": null, "reflectance_percent": {"450 nm": 52, "550 nm": 57, "633 nm": 61, "650 nm": 62}, "permittivity_at_633_nm": {"ε1": -8.2, "ε2": 15}, "interband_ε2": {"0.5 eV": 58, "0.75 eV": 51, "1 eV": 33, "1.25 eV": 24, "1.5 eV": 23, "2 eV": 14, "3 eV": 9.8, "5 eV": 3.8}, "plasmonic_quality_−ε1/ε2_at_633_nm": 0.55, "colour_CIELAB": {"L*": 80, "a*": 1, "b*": 4, "C*": 5}, "sunlight_absorbed_by_an_opaque_piece_percent": 38, "daylight_through_a_10_nm_film_percent": 32, "width_of_hyperbolic_range_eV": 0.0, "absorption_of_a_small_sphere_in_water_um2_per_um3": {"400 to 700 nm": 23, "700 to 1350 nm": 5.7}, "mean_interband_ε2_from_800_to_2500_nm": 37}, "ground_state": {"method": "r²SCAN", "program": "dft", "energy_above_hull_meV_per_atom": 58, "magnetic_order": "none"}, "notes_on_the_results": {"notes": ["The free electrons' plasma energy is 3.92 eV (4.5 along a, 2.7 along b and 4.3 along c). The plasmon is given for light polarised along a, where the crystal conducts best. With the transitions between bands, the lowest plasmon lies at 7.71 eV, where that polarisation's ε₁ rises through zero and ε₂, with the free electrons' part, is 1.6. By axis, the lowest plasmons are: 7.71 eV along a, none under 8 eV (a zero at 3.58 eV is too damped) along b and none under 8 eV along c.", "For light polarised along a, the ε₂ of the transitions between bands is already over 1 at 0.3 eV, the lowest energy that is looked at, so no onset is given. A clear window, in which it stays under 1 just above the plasmon, is looked for only where the plasmon lies under 5 eV.", "At 633 nm, by axis, ε is −13 + 20i along a, −5.8 + 11i along b and −5.8 + 13i along c. Depending on the polarisation, it reflects 68% along a, 57% along b and 58% along c, a contrast of 11 points.", "Between 0.5 and 5 eV, a small sphere of it in water absorbs with its most prominent peak at 4.36 eV, where its cross-section for each volume is 118 μm² per μm³ and ε is −3.5 + 2.7i for the polarisation that absorbs most. The sphere's plasmon needs ε₁ near −3.5 and a small ε₂.", "From 4.32 eV to 6.34 eV, ε₁ is negative for one polarisation and positive for another, and that is the widest of several such stretches. But to count as hyperbolic it has to be larger in size than ε₂ in both, and no such range is 0.05 eV wide. Within that stretch it comes nearest at 5.48 eV, where ε is −1.5 + 3.2i along a, 1.1 + 4.2i along b and −2.0 + 3.0i along c."]}, "run_times": {"this_property": ["r²SCAN single point with independent-particle optics (8 atoms, 288 k-points, 144-point k-mesh for the optics, 121 bands, k·p interpolation between the k-points): 2.9 min on 4 vCPUs (Intel Xeon)."]}}